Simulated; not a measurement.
{"property": "XPS core-level shifts at a defect", "host": "bixbyite Y₂O₃", "formula": "Y2O3", "space_group": "Ia-3", "defect": "Si on a site of Y next to an interstitial H", "symbol": "Si_Y–H_i(+2)", "charge": 2, "series": ["Core-level shifts of Si in bixbyite Y₂O₃", "Core-level shifts of the host's atoms around a guest on a site of Y next to an interstitial H in bixbyite Y₂O₃"], "method": "Every value is calculated by DFT, and not measured, in the plane-wave PAW program VASP 6.6.1. The cell has 160 sites, on a lattice from r²SCAN in our DFT code, with one mean-value k-point, a cutoff of 410 eV and the PAW files H, O, Si_GW and Y_sv. The start is the lowest state of this charge in an earlier search of many sites, shapes and spins, in r²SCAN and HSE06. Its relaxation is in the meta-GGA r²SCAN, as a closed shell. That state's bonds, charges and core levels are used to choose at most three atoms, within 5.5 Å of the defect. On that structure, r²SCAN, the screened hybrid HSE06 and the GGA PBEsol give each one's binding energy as the difference of two total energies (ΔSCF), without and with a whole core hole. Its electron leaves the cell, the valence electrons relax, and the atoms and the other core electrons are held. The hole has no spin, and there is no spin–orbit coupling. Such an energy holds a constant of the PAW file, so only its shift is given, from a reference in the same supercell. Our own code aligns each cell with the perfect one by its far atoms' core levels, and takes out the potential of a charged defect's images, as Kumagai and Oba's point charges (Phys. Rev. B 89, 195205) in the crystal's calculated static permittivity. Bader charges are from critic2, with the smooth valence density summed in the whole density's basins, so they can differ from all-electron ones. The warm-ups start from neutral atoms' density, which in a charged cell draws a harmless warning from VASP's mixer (BRMIX).", "definitions": "A positive shift is to a higher binding energy. It's that between two peaks of one sample, with one Fermi level, in the limit of few defects. A defect that moves the Fermi level also moves all the peaks together, which isn't counted. A charged defect's own potential is counted, with no screening by free carriers or by a nearby defect of the other sign. The initial-state part is from the Kohn–Sham core level in the ground state, and the screening part is the rest, which is negative where the electrons screen the hole better than at the reference. The final state is the one that an SCF with a closed shell reached, and there are no satellites, widths or intensities. Few atoms lie beside a dilute defect, so a shift doesn't show that its peak could be seen. A small v is a vacancy.", "lab_check": "This method missed its lab check, whose mark was a mean miss of 25%. On 36 shifts of a host's atom with one or two known bonds changed, r²SCAN's mean miss was 0.63 eV, or 56% of the measured shifts' mean size (59% in HSE06 and 52% in PBEsol). Of the 34 that were measured at 0.3 eV or more, it gave 33 the right sign and 1 almost no shift, but it gave the smaller shift of Si–H in silicon the wrong sign. All are lines of O, C, Si, Ge or As, so no metal's line was checked, and none was measured at a lone defect in a bulk crystal. They are of the same bond at a surface, at an interface or in a film, where its strain, screening and charge differ. Our shift was too large in 13 of the 14 where our defect was charged (mostly O–H), and too small in 15 of the 22 where it was neutral. On 6 shifts between two forms of a guest, mostly in heavily doped or implanted samples, r²SCAN's mean miss was 2.55 eV (89%), with every sign right. Most of that miss is from two shifts in SiO₂ between forms of opposite charge, which it made about 2.5 times too large.", "known_error": "In our tests in r²SCAN, a cell about twice as large moved 35 shifts at 16 charged defects by a mean 0.02 eV (1.5% of their mean size) and at most 0.08, and 12 shifts at 6 neutral ones by a mean 0.04 eV (6%) and at most 0.15, at a deep defect in silicon. A cutoff of 600 eV with harder PAW files for the light elements moved 20 shifts by a mean 0.01 eV (0.7%). Like atoms' core levels in the perfect cells differ by up to 0.04 eV, and mostly by under 0.01, so a shift of under 0.1 eV means little. Searching 61 defects again, with three times the random moves, found a lower state at 7 of their 183 stable charges (4%).", "notes": ["H has no core level.", "In our tests on a few gas molecules, the frozen core of this PAW file for Si made Si 2p shifts about 10% larger than all-electron ΔSCF's in PySCF with bonds to F or Cl, and about 20% with bonds to O."], "lines": [{"line": "Si 2p", "atom": "Si1", "which": "the defect's own Si", "neighbours_in_r²SCAN": "4 O at 1.68 to 1.69 Å", "Bader_charge_in_r²SCAN_e": 3.16, "against": "the line of Si_Y(+1) in the same crystal", "shift_eV": {"r²SCAN": 0.25, "HSE06": 0.26, "PBEsol": 0.24}, "agreement_between_methods": "The three methods agree on the sign. They span 0.02 eV, or 8% of their mean size.", "parts_in_r²SCAN_eV": {"initial_state": 0.24, "screening": 0.01}, "alignment_and_images_included_in_r²SCAN_eV": 0.23, "reference_sites_in_r²SCAN": [{"neighbours": "4 O at 1.69 Å", "Bader_charge_e": 3.16}]}, {"line": "O 1s", "atom": "O3", "which": "an O that is bonded to H, and is on or near a site of its own, 1.0 Å from the nearest part of the defect", "neighbours_in_r²SCAN": "1 H at 0.99 Å, 3 Y at 2.26 to 2.31 Å and 1 O at 2.58 Å", "Bader_charge_in_r²SCAN_e": -1.43, "against": "the line of O in the perfect crystal", "shift_eV": {"r²SCAN": 2.55, "HSE06": 2.59, "PBEsol": 2.35}, "agreement_between_methods": "The three methods agree on the sign. They span 0.24 eV, or 10% of their mean size.", "parts_in_r²SCAN_eV": {"initial_state": 1.8, "screening": 0.75}, "alignment_and_images_included_in_r²SCAN_eV": 0.46, "reference_sites_in_r²SCAN": [{"neighbours": "4 Y at 2.25 to 2.33 Å", "Bader_charge_e": -1.47}]}, {"line": "Y 3d", "atom": "Y9", "which": "the Y whose bonds the defect changes most, or one of several such, which is on or near a site of its own, 2.3 Å from the nearest part of the defect", "neighbours_in_r²SCAN": "6 O at 2.22 to 2.45 Å and 1 H at 2.33 Å", "Bader_charge_in_r²SCAN_e": 2.2, "against": "the line of Y on the same kind of site in the perfect crystal", "shift_eV": {"r²SCAN": 0.77, "HSE06": 0.81, "PBEsol": 0.73}, "shift_from_the_mean_line_of_all_its_sites_eV": {"r²SCAN": 0.75, "HSE06": 0.78, "PBEsol": 0.7}, "agreement_between_methods": "The three methods agree on the sign. They span 0.08 eV, or 10% of their mean size.", "parts_in_r²SCAN_eV": {"initial_state": 0.77, "screening": 0.0}, "alignment_and_images_included_in_r²SCAN_eV": 0.45, "reference_sites_in_r²SCAN": [{"share": 0.25, "neighbours": "6 O at 2.28 Å", "Bader_charge_e": 2.21, "shift_from_the_mean_eV": 0.08}, {"is_this_atom's": true, "share": 0.75, "neighbours": "6 O at 2.25 to 2.33 Å", "Bader_charge_e": 2.2, "shift_from_the_mean_eV": -0.03}]}], "structure_in_r²SCAN": {"shape": "One Si lies 0.34 Å from a 6-fold site of Y, with 4 O at 1.68 to 1.69 Å. One H lies between the sites, with 1 O at 0.99 Å. Those two atoms are 4.09 Å apart. The site of Y that holds Si is of kind 2 of 2, which has 6 O at 2.25 to 2.33 Å in the perfect crystal.", "largest_force_eV_per_Å": 0.03, "triplet_above_the_closed_shell_at_this_structure_and_k_point_eV": 4.65, "nearest_and_most_shifted_atoms": {"columns": "atom, x, y and z (Å from the defect's middle), Bader charge (e), and initial-state shift (eV; O 1s, Si 2p and Y 3d) from its own site in the perfect crystal, or for one of the defect's own atoms from its reference", "rows": ["Si1 1.269 -1.289 0.953 +3.16 +0.24", "H2 -1.269 1.289 -0.953 +0.63 –", "O3 -0.649 0.588 -0.632 -1.43 +1.80", "O4 2.305 -2.206 1.905 -1.59 +1.28", "O5 0.378 -2.223 -0.128 -1.59 +1.15", "O6 0.399 -0.264 1.969 -1.59 +1.18", "O7 2.284 -0.358 -0.027 -1.58 +1.33", "O8 -2.389 2.465 -0.305 -1.45 +0.68", "Y9 -1.375 1.322 1.379 +2.20 +0.77", "O10 0.123 2.609 -2.737 -1.46 +0.49", "O11 -2.832 0.043 -2.700 -1.45 +0.52", "Y12 1.311 1.034 -1.759 +2.21 +0.68", "Y13 -1.370 -1.326 -1.710 +2.22 +0.90", "Y14 -1.377 4.026 -1.705 +2.21 +0.44", "Y15 -4.044 1.673 -1.693 +2.20 +0.44", "O16 -0.530 -3.075 2.504 -1.42 -0.12", "Y17 1.348 1.702 3.622 +2.19 +0.81", "Y18 1.344 -4.316 -1.679 +2.19 +0.82"]}, "references": {"Si_Y(+1)": "One Si lies 0.36 Å from a 6-fold site of Y, with 4 O at 1.69 Å. The site of Y that holds Si is of kind 2 of 2, which has 6 O at 2.25 to 2.33 Å in the perfect crystal."}, "primitive_cell_Å": ["5.3045 5.3045 5.3045", "5.3045 -5.3045 -5.3045", "-5.3045 5.3045 -5.3045"], "supercell_matrix": [[-1, 1, 0], [0, -1, 1], [1, 2, 1]], "nearest_image_Å": 15}, "run_times": ["r²SCAN relaxation in VASP, with core levels and a triplet's single point, 2 runs (160 to 161 atoms): 1,591 to 1,742 s each on 16 vCPUs (AMD EPYC, Intel Xeon).", "r²SCAN relaxation of the perfect cell in VASP, with core levels and Bader charges (160 atoms): 566 s on 16 vCPUs (AMD EPYC).", "r²SCAN single point in VASP, and its Bader charges in critic2, 3 runs (160 to 161 atoms): 507 to 779 s each on 16 vCPUs (AMD EPYC, Intel Xeon).", "r²SCAN single points without a core hole and with each, in VASP, from a semilocal warm-up, 4 runs (160 to 161 atoms): 598 to 3,636 s each on 16 vCPUs (AMD EPYC, Intel Xeon).", "HSE06 single point without a core hole, in VASP, from a semilocal warm-up, 3 runs (160 to 161 atoms): 2,439 to 4,170 s each on 16 vCPUs (AMD EPYC, Intel Xeon).", "HSE06 single point with a core hole, in VASP, from a semilocal warm-up, 7 runs (160 to 161 atoms): 3,004 to 4,084 s each on 16 vCPUs (AMD EPYC, Intel Xeon).", "PBEsol single points without a core hole and with each, in VASP, from a semilocal warm-up, 4 runs (160 to 161 atoms): 494 to 1,552 s each on 16 vCPUs (AMD EPYC).", "PBEsol single point without a core hole, in VASP, from a semilocal warm-up (160 atoms): 256 s on 16 vCPUs (AMD EPYC)."]}